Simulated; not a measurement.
{"conductor": "WSi2 (C11b)", "boundary": "(212) twin boundary", "disorientation_deg": 54, "series": ["The resistance of grain boundaries in WSi2 (C11b): twins by 180° about the boundary's normal", "The resistance of the (212) twin boundary in C11b conductors"], "method": "Landauer transmission at zero bias between two semi-infinite perfect crystals, from plane-wave PAW DFT in our DFT code, in r²SCAN, PBEsol, LAK (the meta-GGA of Lebeda, Aschebrock and Kümmel) and PBEsol+SOC (with spin–orbit coupling), all on one structure. The junction's potential comes from a slab of 302 atoms, with about 25 Å or more of each crystal, k-points that span 38 Å or more, a Gaussian smearing of 0.1 eV and no search for lower electronic states. In r²SCAN and PBEsol the program then solved that slab again with Fermi–Dirac occupations at 300 K, on k-points that it chose for an error of 1% in the resistance (320 inequivalent ones in r²SCAN, where the table of runs counts the first run's). Each crystal's potential comes from a bulk run of its own. The plane waves fade out smoothly around 330 eV in r²SCAN, 330 eV in PBEsol, 570 eV in LAK and 330 eV in PBEsol+SOC. The conductance per area, G, is averaged over the electrons' energies at 300 K, with the atoms at rest, and is summed over 991 inequivalent k-points in r²SCAN, which the program refined. With G₁ and G₂ the perfect crystals' ballistic conductances, the specific resistance is 1/G − (1/G₁ + 1/G₂)/2, a formula that takes the arriving electrons' directions to be randomised. 1 fΩ m² is 10⁻¹⁵ Ω m². In LAK and PBEsol+SOC we left out the program's second self-consistent run, at 300 K and on refined k-points.", "structure_found_by": "The clean boundary is flat, ordered and at 0 K. 1,060 trials on interatomic potentials, ranked by the learned potential PET-MAD, proposed its forms, at the crystal's own composition. r²SCAN relaxed the best in a periodic bicrystal, whose boundaries are about 12 Å apart, and this is the lowest that ended soundly, or the simplest that ties with it. It was then set between two perfect crystals at r²SCAN's lattice, which were held at the offset of that bicrystal's grains, and r²SCAN relaxed the 18 Å between them again, in a slab with about 7 Å or more of each.", "tests": "On 15 ordered grain boundaries in 11 conductors, 25 Å of each crystal in the slab changed the resistance by at most 0.5%. Relaxing a region about 10 Å thicker around each of those boundaries changed its resistance by at most 2%. As a second code, SIESTA with TBtrans repeated 200 of our smaller ordered boundaries in PBEsol, on the same structures and by the same formula. Of those, 95 had a guest, and 183 were drawn at random. It gave no result on 2 more. Our DFT code's whole resistance differed from SIESTA's by a median 1.3%, and by at most 20%.", "lab_check": "We found no usable measurement of the resistance of a boundary or fault in such a compound. On elemental metals' clean boundaries this method missed its lab check, as in earlier studies, since real polycrystals resisted up to several times as much.", "doubts": ["Some of these results are doubtful; see the notes after them."], "results": {"r²SCAN": {"specific_resistance_fOhm_m2": 15.3, "conductance_per_fOhm_m2": 0.04498, "perfect_crystal's_ballistic_conductance_per_fOhm_m2": 0.144, "percent_of_channels_reflected": 68.7, "program's_estimate_of_the_k_sum's_error_in_the_conductance_percent": 0.7}, "PBEsol": {"specific_resistance_fOhm_m2": 14.3, "conductance_per_fOhm_m2": 0.048, "perfect_crystal's_ballistic_conductance_per_fOhm_m2": 0.153, "percent_of_channels_reflected": 68.6, "program's_estimate_of_the_k_sum's_error_in_the_conductance_percent": 0.7}, "LAK": {"specific_resistance_fOhm_m2": 16.5, "conductance_per_fOhm_m2": 0.04213, "perfect_crystal's_ballistic_conductance_per_fOhm_m2": 0.138, "percent_of_channels_reflected": 69.6, "program's_estimate_of_the_k_sum's_error_in_the_conductance_percent": 1.0}, "PBEsol+SOC": {"specific_resistance_fOhm_m2": 14.1, "conductance_per_fOhm_m2": 0.04777, "perfect_crystal's_ballistic_conductance_per_fOhm_m2": 0.147, "percent_of_channels_reflected": 67.6, "program's_estimate_of_the_k_sum's_error_in_the_conductance_percent": 0.9}}, "range_across_methods_as_percent_of_their_mean": 15.7, "resistivity_that_one_such_boundary_across_a_line_every_10_nm_would_add_uOhm_cm": {"r²SCAN": 153, "PBEsol": 143, "LAK": 165, "PBEsol+SOC": 141}, "copper_calculated_likewise": {"boundary": "Σ5 (210)[001] symmetric tilt boundary", "specific_resistance_fOhm_m2": {"r²SCAN": 0.142, "PBEsol": 0.14, "LAK": 0.146}, "this_boundary's_over_that": {"r²SCAN": 110, "PBEsol": 100, "LAK": 110}}, "the_boundary": {"about": "In r²SCAN, for the clean boundary in the periodic bicrystal. A bond joins unlike atoms within 3.27 Å. An atom is disturbed if its neighbours lie, as a root mean square, over a tenth of the shortest bond from their places in either grain.", "lattice_constants_A": [3.212, 3.212, 7.804], "energy_J_m2": 2.106, "excess_volume_A3_per_A2": 0.26, "repeat's_area_A2": 59.7, "the_boundary's_plane_is": "no mirror or glide plane", "disturbed_atoms_per_nm2": 40.2, "net_bonds_missing_per_nm2": 15.1, "shortest_distances_A": {"bicrystal": {"Si–Si": 2.35, "Si–W": 2.45, "W–W": 2.75}, "bulk": {"Si–Si": 2.58, "Si–W": 2.61, "W–W": 3.21}}}, "its_electrons": {"method": "r²SCAN", "percent_reflected_at_0.15_eV_below_the_Fermi_level_at_it_and_0.15_eV_above": [59, 66, 65], "least_and_most_Bader_charge_e": {"between_the_crystals": {"Si": [-0.15, 0.03], "W": [0.04, 0.26]}, "in_the_lower_crystal": {"Si": -0.04, "W": 0.08}}}, "structure": {"repeat_in_the_plane_A": [[7.1813, 0.0, 0.0], [1.4363, 8.3156, 0.0]], "lower_crystal": {"fills_the_heights_below_A": 3.303, "vectors_A": [[7.1813, 0.0, 0.0], [1.4363, 8.3156, 0.0], [-2.1544, -3.9097, 0.6739]], "atoms_A": [["W", 3.183, 12.924, 4.314], ["Si", 3.183, 10.472, 5.216], ["Si", 3.183, 8.052, 6.107]]}, "atoms_between_A": [["Si", 1.746, 7.056, 3.407], ["W", 2.461, 0.198, 3.635], ["Si", 4.617, 1.658, 3.87], ["Si", 6.77, 3.145, 4.082], ["W", 1.746, 4.604, 4.309], ["Si", 3.904, 6.062, 4.541], ["Si", 6.053, 7.55, 4.761], ["W", 6.774, 0.693, 4.988], ["Si", 1.744, 2.153, 5.224], ["Si", 3.901, 3.637, 5.437], ["W", 6.051, 5.095, 5.655], ["Si", 8.21, 6.558, 5.877], ["Si", 3.187, 8.045, 6.1], ["W", 3.896, 1.186, 6.327], ["Si", 6.05, 2.639, 6.56], ["Si", 1.03, 4.131, 6.771], ["W", 3.191, 5.588, 7.009], ["Si", 5.334, 7.054, 7.262], ["Si", 6.042, 0.229, 7.471], ["W", 1.024, 1.688, 7.678], ["Si", 3.17, 3.119, 7.936], ["Si", 5.331, 4.619, 8.138], ["W", 7.496, 6.07, 8.309], ["Si", 2.457, 7.567, 8.545], ["Si", 3.153, 0.697, 8.841], ["W", 5.297, 2.162, 9.038], ["Si", 7.478, 3.61, 9.232], ["Si", 2.494, 5.12, 9.464], ["W", 4.599, 6.57, 9.681], ["Si", 6.765, 8.034, 9.938], ["Si", 0.267, 1.189, 10.27], ["W", 2.47, 2.616, 10.484], ["Si", 4.537, 4.111, 10.66], ["Si", 6.731, 5.647, 10.696], ["W", 1.735, 7.084, 10.906], ["Si", 2.401, 0.116, 11.365], ["Si", 4.663, 1.629, 11.499], ["W", 6.778, 3.169, 11.664], ["Si", 1.547, 4.688, 11.682], ["W", 5.316, 5.221, 12.775], ["Si", 7.402, 6.637, 12.797], ["Si", 3.29, 3.721, 12.931], ["Si", 1.312, 2.097, 13.049], ["Si", 3.015, 6.413, 13.175], ["W", 6.117, 0.728, 13.352], ["Si", 5.302, 7.688, 13.48], ["W", 1.08, 4.628, 14.102], ["Si", 6.131, 3.196, 14.22], ["Si", 4.001, 1.698, 14.455], ["W", 1.839, 0.291, 14.721], ["Si", 8.374, 7.112, 14.936], ["Si", 6.09, 5.663, 15.165], ["W", 3.995, 4.14, 15.363], ["Si", 1.843, 2.702, 15.595], ["Si", 6.854, 1.254, 15.776], ["W", 6.15, 8.094, 16.057], ["Si", 3.98, 6.626, 16.226], ["Si", 1.845, 5.148, 16.474], ["W", 6.86, 3.691, 16.728], ["Si", 4.704, 2.239, 16.906], ["Si", 2.566, 0.748, 17.13], ["W", 1.845, 7.608, 17.39], ["Si", 6.872, 6.148, 17.604], ["Si", 4.718, 4.661, 17.828], ["W", 2.561, 3.204, 18.071], ["Si", 0.406, 1.742, 18.276], ["Si", 5.429, 0.257, 18.488], ["W", 4.71, 7.109, 18.733], ["Si", 2.56, 5.655, 18.949], ["Si", 7.586, 4.169, 19.168], ["W", 5.431, 2.706, 19.404], ["Si", 3.278, 1.248, 19.625], ["Si", 2.563, 8.081, 19.845], ["W", 7.589, 6.622, 20.079], ["Si", 5.434, 5.161, 20.303], ["Si", 3.28, 3.676, 20.519], ["W", 1.124, 2.215, 20.753], ["Si", 6.151, 0.754, 20.976], ["Si", 5.434, 7.587, 21.19], ["W", 3.28, 6.127, 21.428]], "upper_crystal": {"fills_the_heights_above_A": 21.535, "vectors_A": [[-7.1813, 0.0, 0.0], [-1.4363, -8.3156, 0.0], [2.1544, 3.9097, 0.6739]], "atoms_A": [["W", 5.434, -4.608, 16.703], ["Si", 5.434, -2.156, 17.606], ["Si", 5.434, 0.263, 18.497]]}}, "notes_on_the_results": {"doubts": ["In r²SCAN, PBEsol, LAK and PBEsol+SOC: a crystal has few channels. ", "In the transmission's longer slab r²SCAN leaves a force of 0.14 eV/Å on a relaxed atom."]}, "run_times": ["r²SCAN relaxation between two leads, in our DFT code (142 atoms): 13 s on one H200.", "r²SCAN transmission in our DFT code (302 atoms): 3,825 s on one H200.", "PBEsol transmission in our DFT code (302 atoms): 4,570 s on one H200.", "transmission in our DFT code, with no result as it passed its time limit, 2 runs: 7,204 s each on one H200.", "LAK transmission in our DFT code, in which at least one calculation stopped for want of memory (302 atoms): 558 s on 32 vCPUs (AMD EPYC).", "LAK transmission in our DFT code (302 atoms): 393 s on one H200.", "PBEsol+SOC transmission in our DFT code, in which at least one calculation stopped for want of memory: 265 s on 32 vCPUs (AMD EPYC).", "PBEsol+SOC transmission in our DFT code (302 atoms): 1,644 s on one H200."]}